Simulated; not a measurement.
{"formula": "Pb2Sb2O7", "space_group": "Ima2", "property": "second-order optical susceptibility", "method": {"name": "r²SCAN perturbation theory to third order, for the electrons at low frequency with the ions held", "program": "The DFT code, with our own scripts for the figures over directions", "known_error": "In our tests on 17 crystals with gaps over 1.5 eV in r²SCAN, a main entry was typically 15% from the one measured with infrared light and at worst 3 times it, in NaNO₂, and small entries were far rougher."}, "notes": ["The response has local fields but no excitons, and keeps r²SCAN's own gap, which is about 2.5 eV on its k-mesh, though a mesh can miss the band edges.", "d is half of χ⁽²⁾, in Voigt's notation with x, y and z along a, b and c. Symmetry, and Kleinman's at low frequency, gives the entries that aren't listed, and all change sign in the inverted crystal.", "A powder's d is Kurtz and Perry's root mean square over orientations, which ignores phase matching. The largest d is a size, without its sign.", "Miller's ratio is the powder's d over the cube of the mean linear susceptibility.", "Where a cation has a lone pair, as Pb, Bi and Sn can, r²SCAN can greatly overstate the polar distortion, as it did in PbTiO₃ and Sn₂P₂S₆.", "The tests that give the known error had no compound of Pb.", "The values leave out spin–orbit coupling.", "The remaining notes are on the crystal's structure and ground state.", "The gap in r²SCAN is typically 20 to 30% too narrow, by our tests."], "values": {"powder_d_pm_per_V": 1.25, "largest_d_with_pump_and_harmonic_polarised_alike_pm_per_V": 1.71, "light_polarised_for_that_d": "at θ = 48° from z and φ = 0° from x", "d_pm_per_V": {"d32": -1.52, "d31": 1.28, "d33": 0.95}, "refractive_indices_for_light_polarised": {"along a": 2.217, "along b": 2.244, "along c": 2.227}, "miller_ratio_pm_per_V": 0.02}, "structure": {"cell": {"a": 10.47, "b": 7.903, "c": 7.505}, "sites": [["Pb", "4a", 0, 0, 0], ["Pb", "4b", 0.25, 0.2072, 0.2797], ["Sb", "4a", 0, 0, 0.5134], ["Sb", "4b", 0.25, 0.7477, 0.2613], ["O", "4b", 0.25, 0.6587, 0.5122], ["O", "8c", 0.0891, 0.2136, 0.5063], ["O", "8c", 0.1159, 0.577, 0.2132], ["O", "8c", 0.1215, 0.572, 0.8142]], "relaxed_in": "r²SCAN", "starting_structure": "a calculated one from the Materials Project"}, "ground_state": {"method": "r²SCAN", "program": "dft", "energy_above_hull_meV_per_atom": 4, "magnetic_order": "none"}, "run_times": {"this_property": ["r²SCAN DFPT Raman tensors and χ⁽²⁾ with their ground state (22 atoms, 3×3×3 k-mesh, further k-points of its own for the field's response): 92 s on 16 vCPUs (AMD EPYC)."]}}